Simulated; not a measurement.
{"formula": "CHN5O3", "space_group": "Cc", "property": "spin–orbit splittings at the band edges", "method": {"name": "r²SCAN with spin–orbit coupling", "program": "dft", "known_error": "In our tests on 11 semiconductors with no atom heavier than tellurium, r²SCAN's split-off energies were typically 5% under the measured ones (in Carrier and Wei, arXiv:cond-mat/0403409), while its gaps are usually too narrow, and its spin splittings have had only one test against measurement (Sakano et al., arXiv:1205.3005)."}, "notes": ["The bands, and so the gap, were made self-consistent with spin–orbit coupling, with no atom moved.", "Coordinates of k are in the reciprocal axes of the conventional cell.", "The remaining notes are on the crystal's structure and ground state.", "In a crystal of molecules, the gap in r²SCAN+rVV10 was typically 35 to 45% narrower than by G₀W₀ in our tests."], "values": {"r²SCAN_gap_without_the_coupling_eV": 3.43, "r²SCAN_gap_with_the_coupling_eV": 3.42, "valence_top_at": "near k = (0.44, 0, 0.26)", "conduction_bottom_at": "near k = (0.83, 0, −0.25)", "valence_spin_splitting_meV": 1, "conduction_spin_splitting_meV": 0}, "structure": {"cell": {"a": 7.875, "b": 8.96, "c": 6.082, "beta": 99.42}, "sites": [["C", "4a", 0, 0.1403, 0], ["H", "4a", 0.0238, 0.3809, 0.2814], ["N", "4a", 0.1802, 0.13, 0.9855], ["N", "4a", 0.2451, 0.399, 0.4515], ["N", "4a", 0.2659, 0.2809, 0.5833], ["N", "4a", 0.3856, 0.4538, 0.3943], ["N", "4a", 0.4322, 0.2542, 0.6141], ["O", "4a", 0.0925, 0.4593, 0.3812], ["O", "4a", 0.2244, 0.027, 0.8769], ["O", "4a", 0.274, 0.2263, 0.0809]], "relaxed_in": "r²SCAN+rVV10", "starting_structure": "a measured one from the Crystallography Open Database"}, "ground_state": {"method": "r²SCAN+rVV10", "program": "dft", "energy_above_hull_meV_per_atom": 694, "magnetic_order": "none"}, "notes_on_the_results": {"notes": ["Without the coupling, neither edge is a threefold level that lies clear of the other bands, so no split-off energy is given.", "Spins at the valence edge: the band's two branches lie 1.3 meV apart. The edge is a valley away from the k-points at which time reversal makes them meet, so it has no linear coefficient.", "Spins at the conduction edge: the band's two branches lie within 1 meV of each other. The edge is a valley away from the k-points at which time reversal makes them meet, so it has no linear coefficient.", "The remaining notes are on the crystal's structure and ground state.", "Its volume ends 6% smaller than in the measured structure from which it began. The calculation leaves out thermal and zero-point expansion."]}, "run_times": {"this_property": ["r²SCAN single point (20 atoms, 45 k-points): 11 s on 4 vCPUs (AMD EPYC).", "r²SCAN single point (20 atoms, 180 k-points): 12 s on 16 vCPUs (AMD EPYC).", "r²SCAN single point with band energies, 2 runs (20 atoms, 45 k-points): 9 s (bands at 49 k-points) and 13 s (bands at 102 k-points) on 16 vCPUs (AMD EPYC).", "r²SCAN single point with band energies (20 atoms, 45 k-points, bands at 15 k-points): 13 s on 4 vCPUs (AMD EPYC).", "r²SCAN+SOC single point with band energies (20 atoms, 45 k-points, with a search for the band edges over many further k-points): 33 s on 16 vCPUs (AMD EPYC).", "Together these used 19 vCPU-minutes."]}}